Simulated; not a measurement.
{"formula": "Y2ScRu2", "space_group": "Immm", "property": "optical response and colour of a metal", "method": {"name": "r²SCAN", "program": "dft", "known_error": "In our tests on 21 metals, its reflectance near 633 nm missed the measured one by 4 percentage points in the median, but by 19 to 28 in copper, TiN and AuAl₂, and in an earlier test by 38 in VN."}, "notes": ["The spectrum is that of independent particles, without local fields or spin–orbit coupling. The free electrons' damping isn't calculated, but taken as 0.1 eV. The transitions between bands are smeared by 0.1 eV, and their lifetimes, which would smooth peaks and dips, are left out.", "A reflectance is a flat surface's at normal incidence, and the colour is that of its mirror reflection in daylight. They and ε are means over polarisations. The film is free-standing and has that mean ε, and the sunlight is AM1.5G. The sphere is far smaller than the wavelength, and a value for a range is a mean over photon energy.", "The lowest plasmon is taken as the first energy at which ε₁ rises through zero with an ε₂ under 2, or under 5 if that zero is sharp. The strongest peak of energy loss can lie far higher. Over 8 eV ε₁ often grazes zero, so the plasmon can be many eV wide, and another zero could have counted. Its energy hasn't been tested against measurement."], "structure": {"cell": {"a": 4.12, "b": 5.966, "c": 8.741}, "sites": [["Y", "4i", 0, 0, 0.2999], ["Sc", "2b", 0, 0.5, 0.5], ["Ru", "4g", 0, 0.2765, 0]], "relaxed_in": "r²SCAN", "starting_structure": "a calculated one from the Alexandria database"}, "values": {"unscreened_plasma_energy_of_free_electrons_eV": 3.54, "least_unscreened_plasma_energy_over_polarisations_eV": 3.24, "polarisation_of_plasmon_and_onset": "along b", "lowest_plasmon_eV": 9.7, "interband_onset_eV": null, "reflectance_percent": {"450 nm": 54, "550 nm": 54, "633 nm": 54, "650 nm": 54}, "permittivity_at_633_nm": {"ε1": 2.4, "ε2": 22}, "interband_ε2": {"0.5 eV": 53, "0.75 eV": 43, "1 eV": 37, "1.25 eV": 26, "1.5 eV": 25, "2 eV": 21, "3 eV": 17, "5 eV": 6.5}, "colour_CIELAB": {"L*": 79, "a*": -1, "b*": -1, "C*": 1}, "sunlight_absorbed_by_an_opaque_piece_percent": 43, "daylight_through_a_10_nm_film_percent": 20, "width_of_hyperbolic_range_eV": 0.0, "absorption_of_a_small_sphere_in_water_um2_per_um3": {"400 to 700 nm": 13, "700 to 1350 nm": 5.1}, "mean_interband_ε2_from_800_to_2500_nm": 36}, "ground_state": {"method": "r²SCAN", "program": "dft", "energy_above_hull_meV_per_atom": 45, "magnetic_order": "none"}, "notes_on_the_results": {"notes": ["The free electrons' plasma energy is 3.54 eV (3.3 along a, 4.0 along b and 3.2 along c). The plasmon is given for light polarised along b, where the crystal conducts best. That polarisation's ε₁ first rises through zero at 1.58 eV, but with an ε₂ of 24 that is too damped to count as a plasmon. The lowest zero that is sharp, or has little loss, is the plasmon at 9.70 eV.", "For light polarised along b, the ε₂ of the transitions between bands is already over 1 at 0.3 eV, the lowest energy that is looked at, so no onset is given. A clear window, in which it stays under 1 just above the plasmon, is looked for only where the plasmon lies under 5 eV.", "At 633 nm, by axis, ε is 3.1 + 23i along a, −4.2 + 24i along b and 8.2 + 19i along c. Depending on the polarisation, it reflects 54% along a, 60% along b and 49% along c, a contrast of 11 points.", "The absorption of a small sphere of it in water has no strong, clear peak between 0.5 and 5 eV, but rises to 83 μm² per μm³ by 5 eV. The sphere's plasmon needs ε₁ near −3.5 and a small ε₂.", "From 0.43 eV to 1.58 eV, ε₁ is negative for one polarisation and positive for another, and that is the widest of several such stretches. But to count as hyperbolic it has to be larger in size than ε₂ in both, and no such range is 0.05 eV wide. Within that stretch it comes nearest at 1.13 eV, where ε is −2.3 + 35i along a, −13 + 31i along b and 8.3 + 21i along c."]}, "run_times": {"this_property": ["r²SCAN single point with independent-particle optics (5 atoms, 576 k-points, 288-point k-mesh for the optics, 91 bands, k·p interpolation between the k-points): 68 s on 4 vCPUs (AMD EPYC)."]}}